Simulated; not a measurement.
{"formula": "TiMn2", "space_group": "P6_3/mmc", "property": "relaxed structure and ground state", "method": {"name": "BEEF-vdW", "program": "VASP 6.6.1", "in_general": "The crystal is relaxed with density functional theory in VASP, a plane-wave PAW code, using BEEF-vdW, a nonlocal van der Waals functional that was trained on molecules, solids and surfaces, with spin. DFT starts from a learned potential's guess (PET-MAD or PET-OMat) where that lies near the starting structure, and from the starting structure too where the guess goes far. A few collinear magnetic orders are tried wherever a moment survives, and the relaxation keeps the starting symmetry unless such an order lowers it. All this is at 0 K, for perfectly ordered crystals, without zero-point energy, spin–orbit coupling or a Hubbard U. VASP gives the energies, forces and stresses, and our own optimiser moves the atoms and the cell, with the stress corrected for the finite cutoff."}, "values": {"volume_Å3_per_atom": 12.74, "density_g_per_cm3": 6.85, "formation_energy_eV_per_atom": -0.249, "band_gap_eV": 0.0, "magnetic_order": "ferromagnetic", "net_spin_moment_μB_per_formula_unit": 0.99, "largest_atomic_spin_moment_μB": 0.98}, "structure": {"cell": {"a": 4.741, "c": 7.857}, "sites": [["Ti", "4f", "1/3", "2/3", 0.0632], ["Mn", "2a", 0, 0, 0], ["Mn", "6h", 0.828, 0.656, 0.25]], "relaxed_in": "BEEF-vdW", "starting_structure": "a measured one from the Crystallography Open Database", "before_relaxation": {"space_group": "P6_3/mmc", "cell": {"a": 4.833, "c": 7.938}, "sites": [["Ti", "4f", "1/3", "2/3", 0.064], ["Mn", "2a", 0, 0, 0], ["Mn", "6h", 0.8279, 0.6558, 0.25]]}}, "measured": ["Measured at an unlisted temperature: a = 4.833 Å and c = 7.938 Å (Portugaliae physica 17, 173, 1986; COD 1523418). The relaxed volume is 4.8% smaller. In the measured cell, the relaxed fractional coordinates put every atom within 0.01 Å of its measured place."], "notes_on_the_results": {"notes": ["Relaxed TiMn₂: space group P6_3/mmc, 12 atoms in the primitive cell, 12.74 Å³ per atom, 6.85 g/cm³", "Neighbours: Ti has 12 Mn (3 at 2.78 and 9 at 2.79 Å) and 4 Ti (3 at 2.91 and 1 at 2.94 Å). Mn1 has 6 Mn at 2.42 Å and 6 Ti at 2.78 Å [icosahedron]. Mn2 has 6 Mn (2 at 2.29, 2 at 2.42 and 2 at 2.45 Å) and 6 Ti at 2.79 Å [icosahedron].", "Formation energy: −0.249 eV per atom, from hcp Ti (space group P6_3/mmc) and α-Mn (space group I-43m, taken as ferrimagnetic, unlike the real metal).", "Magnetism: ferromagnetic, with a net moment of 0.99 μB per formula unit (μ₀M = 0.301 T). The moments within atomic spheres, whose radii are about 0.4 of each atom's shortest bond and so grow with it, are Ti −0.14, Mn1 0.98, Mn2 0.45 μB.", "This is the lowest state found from 28 collinear starts (two more did not converge). On the structure relaxed from parallel spins, rougher runs with fewer k-points give the states these energies in meV per magnetic atom, by the share of pairs that are opposed: parallel, 0; none of Mn2–Mn2 at 2.30 Å, half of Mn1–Mn2 at 2.42 Å, all of Mn1–Mn1 at 3.93 Å and 2/3 at 4.74 Å (0.2 to 1.1 μB on only 3/4 of the Mn), +7.9; parallel (0.2 to 0.7 μB on only 5/8 of the Mn), +15.1; all of Mn2–Mn2 at 2.30 Å, half of Mn1–Mn2 at 2.42 Å, all of Mn1–Mn1 at 3.93 Å and none at 4.74 Å (0.2 to 0.6 μB on only 3/4 of the Mn), +18.9. With each relaxed and with the full k-points, the best other state (all of Mn1–Mn1 at 3.93 Å and 2/3 at 4.74 Å) lies 7.3 meV per magnetic atom higher. The list leaves out further states, from +17.6 up. The atoms that count as magnetic here are 1/4 of the Mn.", "Band gap (BEEF-vdW): none, so it is a metal. The density of states at the Fermi level, averaged over about 0.1 eV, is 1.32 per eV per atom. Its spin polarisation is 25%, in favour of the majority spin."]}, "run_times": {"this_calculation": ["The learned potential PET-OMat, first guess at the structure, which DFT may not use (12 atoms): 8 s on 4 vCPUs (Intel Xeon).", "VASP, BEEF-vdW single point, 31 runs (12 atoms): from 2.4 min (196 k-points, light settings) to 98 min (196 k-points, spin-polarised, light settings) on 16 vCPUs, summing to 8.3 h.", "VASP, BEEF-vdW single point, 3 runs (24 atoms, 96 k-points, spin-polarised, light settings): 26 min to 2.0 h each on 32 vCPUs, summing to 3.0 h.", "The learned potential PET-OMat, finite-difference Hessian to precondition DFT's relaxation, 8 runs: from 9 s (12 atoms) to 18 s (24 atoms) on 4 vCPUs, summing to 1.9 min.", "VASP, BEEF-vdW relaxation, 5 runs (12 atoms, spin-polarised): from 17 min (144 k-points, 3 steps) to 82 min (144 k-points, 8 steps) on 16 vCPUs (AMD EPYC), summing to 3.1 h.", "VASP, BEEF-vdW relaxation, 3 runs (24 atoms, spin-polarised): from 90 min (250 k-points, 4 steps) to 2.2 h (72 k-points, 6 steps) on 32 vCPUs, summing to 5.3 h.", "VASP, BEEF-vdW single point, with its SCF unconverged, 2 runs (24 atoms, 96 k-points, spin-polarised, light settings): 3.6 to 3.8 h each on 32 vCPUs (AMD EPYC).", "VASP, BEEF-vdW single point, with its SCF unconverged, 2 runs (12 atoms, 196 k-points, spin-polarised, light settings): 1.8 to 2.1 h each on 16 vCPUs (AMD EPYC).", "VASP, check of an input that wasn't run, unfinished: 2 s on 32 vCPUs (AMD EPYC).", "VASP, check of an input that wasn't run, unfinished: 3 s on 16 vCPUs (AMD EPYC).", "VASP, BEEF-vdW single point with band energies (12 atoms, 405 k-points, bands at 88 k-points, spin-polarised): 15 min on 16 vCPUs (Intel Xeon).", "Together these used 752 vCPU-hours."]}}